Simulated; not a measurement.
{"formula": "ZrNiSi", "space_group": "Pnma", "property": "band gap", "method": {"name": "HSE06, without phonons or spin–orbit coupling", "program": "dft", "known_error": "In our tests HSE06 closed several narrow gaps, of up to 0.3 eV, and an optical one of 0.75 eV. A zero can also be false where the real crystal has a lower symmetry."}, "caution": "The crystal's structure or ground state is in some doubt; see the notes after the results.", "structure": {"cell": {"a": 6.467, "b": 3.799, "c": 7.252}, "sites": [["Zr", "4c", 0.0152, 0.25, 0.187], ["Ni", "4c", 0.1396, 0.25, 0.5613], ["Si", "4c", 0.2747, 0.25, 0.8885]], "relaxed_in": "r²SCAN", "starting_structure": "a calculated one from the Materials Project"}, "values": {"band_gap_eV": 0.0}, "ground_state": {"method": "r²SCAN", "program": "dft", "energy_above_hull_meV_per_atom": 0, "band_gap_eV": 0.0, "magnetic_order": "none"}, "notes_on_the_results": {"notes": ["The valence and conduction bands overlap, by at least 0.34 eV.", "The remaining notes are on the crystal's structure and ground state.", "Learned potentials relaxed some other structures of this formula and put them higher, and DFT didn't calculate them, so one may still be lower."]}, "run_times": {"this_property": ["HSE06 single point with band energies (12 atoms, 108 k-points, bands at 10 k-points): 4.9 min on 16 vCPUs (Intel Xeon)."]}}